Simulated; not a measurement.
{"formula": "CoRh2S4", "space_group": "Fd-3m", "property": "electronic permittivity and Born charges", "method": {"name": "HSE06 perturbation theory, with the ions held, on the structure from r²SCAN, in its magnetic order", "program": "dft", "known_error": "In our tests of HSE06 on 15 magnetic insulators, beside four in which it gave no value or didn't finish, the electronic permittivity was typically 6% from the measured one, and no crystal's mean error was much over 10%, except in two compounds of Eu, whose values were 20 and 51% too high."}, "notes": ["The indices and the reflectance, at normal incidence, hold well below the gap and above the vibrations, and the polarisability is by Clausius and Mossotti's relation.", "Tensors have x along a and y in the plane of a and b, and a Born tensor is that of the atom at its site's listed position, with a row for each direction of the field.", "The structure's stability wasn't tested in HSE06.", "The remaining notes are on the crystal's structure and ground state.", "r²SCAN's large moments can open a gap in a chalcogenide or pnictide of Fe, Co or Ni that is really a metal, as FeSe is, though a real gap may also be over twice as wide.", "r²SCAN can choose the wrong magnetic order, or give one to a crystal that really has none."], "caution": "Some of these results are doubtful; see the notes after them.", "structure": {"origin_choice": 2, "cell": {"a": 9.821}, "sites": [["Co", "8a", 0.125, 0.125, 0.125], ["Rh", "16d", 0.5, 0.5, 0.5], ["S", "32e", 0.2589, 0.2589, 0.2589]], "relaxed_in": "r²SCAN", "starting_structure": "a calculated one from the Materials Project"}, "values": {"electronic_permittivity": 12.2, "refractive_index": 3.49, "principal_refractive_indices": [3.49, 3.49, 3.49], "birefringence": 0.0, "reflectance_below_the_gap": 0.308, "electronic_polarisability_Å3_per_formula_unit": 22.3, "electronic_permittivity_tensor": [[12.2, 0, 0], [0, 12.2, 0], [0, 0, 12.2]], "born_charges_e": [{"site": "Co", "mean": 1.8}, {"site": "Rh", "mean": 1.48, "tensor": [[1.48, 0.07, 0.07], [0.07, 1.48, 0.07], [0.07, 0.07, 1.48]]}, {"site": "S", "mean": -1.19, "tensor": [[-1.19, -0.17, -0.17], [-0.17, -1.19, -0.17], [-0.17, -0.17, -1.19]]}]}, "ground_state": {"method": "r²SCAN", "program": "dft", "energy_above_hull_meV_per_atom": 0, "magnetic_order": "antiferromagnetic"}, "notes_on_the_results": {"notes": ["Where the gap without exact exchange is narrow or closed, as it is here, HSE06's electronic permittivity can be far off."]}, "run_times": {"this_property": ["HSE06 single point (14 atoms, 4×4×4 k-mesh, spin-polarised): 99 s on 16 vCPUs (AMD EPYC).", "HSE06 DFPT permittivity and Born charges with their ground state (14 atoms, 4×4×4 k-mesh, 8×8×8 k-mesh for the field's response in a reduced basis, 2×2×2 k-mesh for the exact exchange in that response, spin-polarised): 13 min on 32 vCPUs (AMD EPYC).", "Together these used 7.4 vCPU-hours."]}}